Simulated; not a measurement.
{"formula": "Al2S3", "space_group": "R-3c", "property": "Seebeck coefficient against doping and temperature", "of": {"carriers": "electrons"}, "method": {"name": "Boltzmann equation at a constant relaxation time, on HSE06's bands with spin–orbit coupling, as our own script fitted them to its levels and r²SCAN's", "program": "The DFT code and BoltzTraP2 26.3.1", "known_error": "In our only tests with gaps over 1 eV in r²SCAN, on three oxides and TiCoSb, whose gaps reach 2.2 eV, it fell short of all 14 measured coefficients, typically by a third."}, "notes": ["BoltzTraP2 interpolated the bands from 251 k-points that symmetry leaves distinct, and misses further points near the edges by about 2 meV.", "Each mass is that of one parabolic band with as many electrons and the same conductivity or Seebeck coefficient.", "The values without an axis are for grains of all orientations side by side.", "While one sign of carrier conducts, the coefficient depends on how the relaxation time changes with energy, and not on its length. The second set of values has scattering in proportion to the density of states, which in doped crystals missed measurements by more, nearly always falling short, and sometimes had the wrong sign.", "Doping only moves the Fermi level in the static crystal's bands, which is crude at 10²¹ per cm³. Phonon drag and polarons are left out, and whether the crystal can be so doped or so heated isn't calculated.", "The remaining notes are on the crystal's structure and ground state.", "A real form can lie above another if it is made at high pressure or temperature. DFT can also misrank two forms, as r²SCAN puts rutile above anatase, and hcp Co above bcc.", "The gap in r²SCAN is typically 20 to 30% too narrow, by our tests."], "caution": "The crystal's structure or ground state is in some doubt; see the notes after the results.", "values": {"net_doping_per_cm3": [1e+18, 1e+19, 1e+20, 1e+21], "seebeck_coefficient_microvolt_per_K": {"300 K": [-455, -261, -97, -36], "600 K": [-546, -349, -165, -73], "900 K": [-605, -408, -219, -104]}, "seebeck_coefficient_with_scattering_by_density_of_states_microvolt_per_K": {"300 K": [-406, -215, -66, 21], "600 K": [-495, -299, -120, 11], "900 K": [-544, -347, -159, -5]}, "seebeck_coefficient_by_axis_microvolt_per_K": {"a": {"300 K": [-455, -261, -98, -35], "600 K": [-547, -350, -167, -71], "900 K": [-608, -410, -222, -102]}, "c": {"300 K": [-455, -261, -96, -37], "600 K": [-543, -346, -162, -76], "900 K": [-601, -404, -215, -107]}}, "conductivity_over_relaxation_time_1e18_per_ohm_m_s": {"300 K": [0.06, 0.6, 5.8, 45], "600 K": [0.058, 0.58, 5.6, 45], "900 K": [0.055, 0.55, 5.3, 43]}, "conductivity_over_relaxation_time_by_axis_1e18_per_ohm_m_s": {"a": {"300 K": [0.053, 0.52, 5.1, 43], "600 K": [0.051, 0.51, 5.0, 42], "900 K": [0.049, 0.49, 4.8, 39]}, "c": {"300 K": [0.075, 0.75, 7.2, 50], "600 K": [0.072, 0.71, 6.9, 51], "900 K": [0.067, 0.67, 6.4, 49]}}, "fermi_level_above_the_conduction_band_bottom_eV": {"300 K": [-0.07, -0.01, 0.1, 0.42], "600 K": [-0.2, -0.08, 0.08, 0.4], "900 K": [-0.35, -0.17, 0.03, 0.36]}, "conductivity_mass_in_electron_masses": {"300 K": [0.47, 0.47, 0.48, 0.62], "600 K": [0.49, 0.49, 0.5, 0.63], "900 K": [0.51, 0.52, 0.53, 0.66]}, "seebeck_mass_in_electron_masses": {"300 K": [0.74, 0.74, 0.75, 1.2], "600 K": [0.75, 0.75, 0.76, 1.3], "900 K": [0.79, 0.79, 0.81, 1.2]}, "highest_power_factor_over_relaxation_time_1e10_W_per_m_K2_s": {"300 K": 5.9, "600 K": 24, "900 K": 46}, "doping_at_that_power_factor_per_cm3": {"300 K": 1e+21, "600 K": 1e+21, "900 K": 1e+21}, "seebeck_coefficient_at_that_power_factor_microvolt_per_K": {"300 K": -36, "600 K": -73, "900 K": -104}, "with_a_coefficient_of_at_least_100_microvolt_per_K": {"highest_power_factor_over_relaxation_time_1e10_W_per_m_K2_s": {"300 K": 5.7, "600 K": 16}, "doping_at_that_power_factor_per_cm3": {"300 K": 5e+19, "600 K": 2e+20}, "seebeck_coefficient_at_that_power_factor_microvolt_per_K": {"300 K": -136, "600 K": -136}}, "gap_of_these_bands_eV": 3.37}, "structure": {"cell": {"a": 6.04, "c": 16.372}, "sites": [["Al", "12c", 0, 0, 0.1514], ["S", "18e", 0.3066, 0, 0.25]], "relaxed_in": "r²SCAN", "starting_structure": "a calculated one from the Materials Project"}, "ground_state": {"method": "r²SCAN", "program": "dft", "energy_above_hull_meV_per_atom": 38, "magnetic_order": "none"}, "notes_on_the_results": {"notes": ["The bands are r²SCAN's, corrected by a fit to HSE06's own levels at 54 k-points. Near the edges the fit misses a point that is left out of it by about 2 meV, on average.", "The bands have a gap of 3.37 eV, against a gap of 2.88 eV in r²SCAN with spin–orbit coupling.", "Within 0.3 eV of their bottom, the conduction bands have minima at a point near k = (0, 0, 1.08) (2 valleys). Here k is in the reciprocal axes of the conventional cell. Valleys with a barrier of under 15 meV between them count as one.", "The highest power factor is sought among the dopings of 10¹⁷ to 10²¹ per cm³ that give the coefficient the carriers' own sign, and leave the Fermi level within 0.5 eV of the gap. At 300, 600 and 900 K it is still rising at one of those limits. At 300 and 600 K its coefficient is under 100 μV/K in size, so the carriers' own conduction of heat would leave a poor thermoelectric.", "The remaining notes are on the crystal's structure and ground state.", "The crystal lies 38 meV per atom above another structure of this formula, one from the Materials Project in space group I4_1/amd."]}, "run_times": {"this_property": ["r²SCAN+SOC single point with band energies, 4 runs (10 atoms, 4×4×4 k-mesh): from 5 s (bands at 10 k-points) to 18 s (bands at 114 k-points) on 16 vCPUs (AMD EPYC), summing to 49 s.", "r²SCAN+SOC single point with band energies (10 atoms, 4×4×4 k-mesh, bands at 6 k-points): 10 s on 4 vCPUs (AMD EPYC).", "Gaussian-process model of a hybrid's correction to the bands, 3 runs: 1 to 2 s each on 4 vCPUs (Intel Xeon), summing to 5 s.", "HSE06+SOC single point with band energies, 2 runs (10 atoms, 3×3×3 k-mesh, light settings): 58 s (bands at 20 k-points) and 82 s (bands at 28 k-points) on 16 vCPUs (AMD EPYC).", "BoltzTraP2, band interpolation and Boltzmann transport (10 atoms, 11 bands, 251 irreducible k-points): 13 s on 4 vCPUs (Intel Xeon).", "BoltzTraP2, band interpolation and search for valleys (10 atoms, 11 bands, 251 irreducible k-points): 10 s on 4 vCPUs (Intel Xeon).", "Together these used 53 vCPU-minutes."]}}